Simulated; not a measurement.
{"formula": "BaCaGeO4", "space_group": "P2_1/m", "property": "Seebeck coefficient against doping and temperature", "of": {"carriers": "electrons"}, "method": {"name": "Boltzmann equation at a constant relaxation time, on HSE06's bands with spin–orbit coupling, as our own script fitted them to its levels and r²SCAN's", "program": "The DFT code and BoltzTraP2 26.3.1", "known_error": "In our only tests with gaps over 1 eV in r²SCAN, on three oxides and TiCoSb, whose gaps reach 2.2 eV, it fell short of all 14 measured coefficients, typically by a third."}, "notes": ["BoltzTraP2 interpolated the bands from 256 k-points that symmetry leaves distinct, and misses further points near the edges by about 1 meV.", "Each mass is that of one parabolic band with as many electrons and the same conductivity or Seebeck coefficient.", "The values without an axis are for grains of all orientations side by side. In so low a symmetry the axes are the conductivity's principal ones, which are found anew at each doping and temperature.", "While one sign of carrier conducts, the coefficient depends on how the relaxation time changes with energy, and not on its length. The second set of values has scattering in proportion to the density of states, which in doped crystals missed measurements by more, nearly always falling short, and sometimes had the wrong sign.", "The highest power factor is sought among the dopings of 10¹⁷ to 10²¹ per cm³ that give the coefficient the carriers' own sign, and leave the Fermi level within 0.5 eV of the gap.", "Doping only moves the Fermi level in the static crystal's bands, which is crude at 10²¹ per cm³. Phonon drag and polarons are left out, and whether the crystal can be so doped or so heated isn't calculated.", "The remaining notes are on the crystal's structure and ground state.", "The gap in r²SCAN is typically 20 to 30% too narrow, by our tests."], "caution": "Some of these results are doubtful; see the notes after them.", "structure": {"cell": {"a": 5.714, "b": 5.837, "c": 7.109, "beta": 108.07}, "sites": [["Ba", "2e", 0.2133, 0.25, 0.4312], ["Ca", "2e", 0.3042, 0.25, 0.9625], ["Ge", "2e", 0.7536, 0.25, 0.8271], ["O", "2e", 0.9375, 0.25, 0.6685], ["O", "2e", 0.9496, 0.25, 0.0695], ["O", "4f", 0.456, 0.5179, 0.2171]], "relaxed_in": "r²SCAN", "starting_structure": "a calculated one from the Alexandria database"}, "values": {"net_doping_per_cm3": [1e+18, 1e+19, 1e+20, 1e+21], "seebeck_coefficient_microvolt_per_K": {"300 K": [-391, -201, -63, null], "600 K": [-481, -286, -116, null], "900 K": [-535, -339, -157, null]}, "seebeck_coefficient_with_scattering_by_density_of_states_microvolt_per_K": {"300 K": [-341, -158, -38, null], "600 K": [-431, -238, -78, null], "900 K": [-483, -287, -111, null]}, "seebeck_coefficient_by_axis_microvolt_per_K": {"best conducting": {"300 K": [-391, -202, -64, null], "600 K": [-483, -288, -118, null], "900 K": [-538, -341, -160, null]}, "second": {"300 K": [-390, -201, -62, null], "600 K": [-481, -286, -116, null], "900 K": [-535, -339, -158, null]}, "third": {"300 K": [-390, -201, -62, null], "600 K": [-480, -285, -114, null], "900 K": [-532, -336, -153, null]}}, "conductivity_over_relaxation_time_1e18_per_ohm_m_s": {"300 K": [0.061, 0.61, 5.7, null], "600 K": [0.059, 0.59, 5.6, null], "900 K": [0.057, 0.57, 5.4, null]}, "conductivity_over_relaxation_time_by_axis_1e18_per_ohm_m_s": {"best conducting": {"300 K": [0.068, 0.67, 6.4, null], "600 K": [0.066, 0.66, 6.3, null], "900 K": [0.064, 0.64, 6.2, null]}, "second": {"300 K": [0.059, 0.58, 5.5, null], "600 K": [0.056, 0.56, 5.3, null], "900 K": [0.054, 0.54, 5.2, null]}, "third": {"300 K": [0.058, 0.57, 5.3, null], "600 K": [0.055, 0.55, 5.2, null], "900 K": [0.053, 0.52, 5.0, null]}}, "fermi_level_above_the_conduction_band_bottom_eV": {"300 K": [-0.05, 0.02, 0.17, null], "600 K": [-0.16, -0.03, 0.15, null], "900 K": [-0.29, -0.1, 0.13, null]}, "conductivity_mass_in_electron_masses": {"300 K": [0.46, 0.46, 0.49, null], "600 K": [0.48, 0.48, 0.5, null], "900 K": [0.49, 0.5, 0.52, null]}, "seebeck_mass_in_electron_masses": {"300 K": [0.45, 0.45, 0.46, null], "600 K": [0.46, 0.46, 0.46, null], "900 K": [0.46, 0.46, 0.47, null]}, "highest_power_factor_over_relaxation_time_1e10_W_per_m_K2_s": {"300 K": 2.8, "600 K": 7.6, "900 K": 14}, "doping_at_that_power_factor_per_cm3": {"300 K": 3e+19, "600 K": 7e+19, "900 K": 1e+20}, "seebeck_coefficient_at_that_power_factor_microvolt_per_K": {"300 K": -130, "600 K": -135, "900 K": -139}, "gap_of_these_bands_eV": 5.47}, "ground_state": {"method": "r²SCAN", "program": "dft", "energy_above_hull_meV_per_atom": 64, "magnetic_order": "none"}, "notes_on_the_results": {"notes": ["The bands are r²SCAN's, corrected by a fit to HSE06's own levels at 40 k-points. Near the edges the fit misses a point that is left out of it by about 2 meV, on average.", "The bands have a gap of 5.47 eV, against a gap of 4.48 eV in r²SCAN with spin–orbit coupling.", "Within 0.3 eV of their bottom, the conduction bands have minima at Γ (one valley).", "A null Seebeck coefficient at one doping is where the Fermi level would lie over 0.5 eV beyond the gap, which wasn't calculated."]}, "run_times": {"this_property": ["r²SCAN+SOC single point with band energies, 6 runs (14 atoms, 48 k-points): from 13 s (bands at 11 k-points) to 60 s (bands at 63 k-points) on 16 vCPUs, summing to 3.0 min.", "Gaussian-process model of a hybrid's correction to the bands, 3 runs: 2 s each on 4 vCPUs (Intel Xeon), summing to 6 s.", "HSE06+SOC single point with band energies, 2 runs (14 atoms, 3×3×3 k-mesh, light settings): 2.2 min (bands at 18 k-points) and 3.0 min (bands at 12 k-points) on 16 vCPUs (Intel Xeon).", "BoltzTraP2, band interpolation and Boltzmann transport (14 atoms, 12 bands, 256 irreducible k-points): 6 s on 4 vCPUs (Intel Xeon).", "BoltzTraP2, band interpolation and search for valleys (14 atoms, 12 bands, 256 irreducible k-points): 3 s on 4 vCPUs (Intel Xeon).", "Together these used 2.2 vCPU-hours."]}}